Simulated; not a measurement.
{"formula": "C13H15AlN2", "space_group": "P-1", "property": "band gap under pressure", "method": {"name": "r²SCAN+rVV10, from cells of slightly less and more volume with the shape and atoms relaxed, at 0 K", "program": "dft", "known_error": "In our tests of r²SCAN on nine mostly stiff crystals without moments, the gap's dE/d ln V was on average 1.0 eV from the measured one and its dE/dP 7 meV per GPa, though a soft crystal's error per GPa can be many times that."}, "notes": ["Its molecules, chains or layers are only weakly bound to one another, so the modulus, and any slope per GPa, is rough.", "The remaining notes are on the crystal's structure and ground state.", "In a crystal of molecules, the gap in r²SCAN+rVV10 was typically 35 to 45% narrower than by G₀W₀ in our tests."], "caution": "Some of these results are doubtful; see the notes after them.", "values": {"gap_slope_with_pressure_meV_per_GPa": 17.6, "gap_slope_with_log_volume_eV": -0.18, "least_direct_gap_slope_with_log_volume_eV": -0.21, "hydrostatic_bulk_modulus_GPa": 10.5}, "structure": {"cell": {"a": 7.855, "b": 8.55, "c": 9.358, "alpha": 107.18, "beta": 109.04, "gamma": 91.71}, "sites": [["N", "2i", 0.0387, 0.2095, 0.0287], ["N", "2i", 0.1704, 0.0257, 0.8701], ["H", "2i", 0.0113, 0.6984, 0.6948], ["H", "2i", 0.0235, 0.3785, 0.8251], ["H", "2i", 0.1281, 0.2889, 0.5929], ["H", "2i", 0.157, 0.5371, 0.5423], ["H", "2i", 0.2089, 0.0758, 0.2944], ["H", "2i", 0.2595, 0.022, 0.5412], ["H", "2i", 0.2987, 0.6261, 0.834], ["H", "2i", 0.2797, 0.8604, 0.7258], ["H", "2i", 0.3186, 0.4285, 0.0583], ["H", "2i", 0.3893, 0.9552, 0.3123], ["H", "2i", 0.42, 0.6761, 1.0391], ["H", "2i", 0.4072, 0.721, 0.5395], ["H", "2i", 0.3984, 0.1327, 0.2537], ["H", "2i", 0.4749, 0.7934, 0.9321], ["H", "2i", 0.4827, 0.6622, 0.2939], ["Al", "2i", 0.2018, 0.8884, 0.0145], ["C", "2i", 0.0835, 0.2658, 0.8002], ["C", "2i", 0.099, 0.1689, 0.8995], ["C", "2i", 0.0937, 0.383, 0.3005], ["C", "2i", 0.1414, 0.2151, 0.6713], ["C", "2i", 0.1344, 0.3482, 0.1595], ["C", "2i", 0.1896, 0.5158, 0.4347], ["C", "2i", 0.2141, 0.0671, 0.6416], ["C", "2i", 0.2249, 0.9764, 0.7429], ["C", "2i", 0.2776, 0.4525, 0.1615], ["C", "2i", 0.308, 0.0253, 0.2405], ["C", "2i", 0.3289, 0.6195, 0.434], ["C", "2i", 0.3597, 0.73, 0.9446], ["C", "2i", 0.3719, 0.5854, 0.2964]], "relaxed_in": "r²SCAN+rVV10", "starting_structure": "a measured one from the Crystallography Open Database"}, "ground_state": {"method": "r²SCAN+rVV10", "program": "dft", "energy_above_hull_meV_per_atom": 198, "band_gap_eV": 2.08, "magnetic_order": "none"}, "notes_on_the_results": {"notes": ["With 2% less and more volume (steps of 0.02 in ln V), and the shape and atoms relaxed, the pressure changes by +0.23 and −0.19 GPa, which is a bulk modulus of 10.5 GPa. Each 1% of volume changes a by 0.47%, b by 0.14% and c by 0.31%, and the angles too.", "The r²SCAN+rVV10 gap changes by +3 meV when squeezed and by −4 meV when stretched, so dE/d ln V is −0.18 eV and dE/dP is 17.6 meV per GPa.", "The least direct gap changes by +4 meV when squeezed and by −5 meV when stretched, so its dE/d ln V is −0.21 eV and its dE/dP is 20.3 meV per GPa.", "A slope of under 1 eV in the volume is within the method's error, so even its sign is unsure.", "The remaining notes are on the crystal's structure and ground state.", "Its volume ends 6% smaller than in the measured structure from which it began. The calculation leaves out thermal and zero-point expansion."]}, "run_times": {"this_property": ["r²SCAN+rVV10 relaxation in a fixed cell, 9 runs (62 atoms, 80 k-points): from 35 s (7 steps) to 2.6 min (9 steps) on 16 vCPUs, summing to 16 min.", "r²SCAN+rVV10 single point with band energies, 3 runs (62 atoms, 18 k-points): from 17 s (bands at 64 k-points) to 19 s (bands at 58 k-points) on 16 vCPUs, summing to 54 s.", "Together these used 4.4 vCPU-hours."]}}